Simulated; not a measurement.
{"formula": "Ag6MnF12", "space_group": "R-3", "property": "lattice thermal conductivity", "of": {"temperature_K": 300}, "method": {"name": "the phonons' Boltzmann equation with three-phonon, four-phonon and isotope scattering but none by electrons or spins, and wave-like tunnelling between branches, on forces from r²SCAN+U", "program": "The DFT code, phono3py 4.13 and FourPhonon 1.3, with our own scripts for the force constants", "known_error": "In our tests near 300 K, some in PBEsol, crystals that were too anharmonic for this method or had imaginary modes came out at 0.3 to 4 times the measured value."}, "notes": ["The crystal is taken as perfectly ordered, and any mixing of its elements on one kind of site, as in a solid solution, would usually lower the conductivity, and greatly if their masses differ widely.", "The forces are those of the ferromagnetic state that was calculated, at 0 K. Heat that the spins carry is left out, and so is their scattering of phonons. That scattering would lower the lattice's part, above all where the spins are disordered. In r²SCAN+U the crystal has no gap, or one of under 0.1 eV. Heat that electrons carry, which is most of a good metal's, is left out, and so is their scattering of phonons. In our test, InAs, InSb and black phosphorus, whose calculated gaps are under 0.1 eV, came within 13% of their measured conductivities. Cu, TiC and θ-TaN came within 15% of the lattice's part in published calculations that have that scattering, but W was 4 times as high. Al was about 2 to 3.5 times as high as published even without it. TiN, HfN, TaC and NbC, which were checked for their high values, were 4 to 9 times as high as published lattice parts.", "An element's sites are numbered in the order in which the structure lists them.", "The supercells' electrons are smeared by 0.2 eV, which weakens any anomaly that comes from the Fermi surface.", "Wavevectors q are in the reciprocal axes of the conventional cell.", "The remaining notes are on the crystal's structure and ground state.", "r²SCAN+U can choose the wrong magnetic order, or give one to a crystal that really has none."], "caution": "Some of these results are doubtful; see the notes after them.", "values": {"conductivity_W_per_m_K": null}, "structure": {"cell": {"a": 10.016, "c": 9.534}, "sites": [["Ag", "18f", 0.0436, 0.2476, 0.6531], ["Mn", "3a", 0, 0, 0], ["F", "18f", 0.0224, 0.2342, 0.4001], ["F", "18f", 0.0562, 0.1707, 0.8917]], "relaxed_in": "r²SCAN+U (U = 1.7 eV on Mn)", "starting_structure": "a calculated one from the Alexandria database"}, "ground_state": {"method": "r²SCAN+U", "program": "dft", "energy_above_hull_meV_per_atom": 7, "magnetic_order": "ferromagnetic"}, "notes_on_the_results": {"notes": ["The conductivity isn't settled, since at 300 K the calculated widths of its phonons are on average 22.8% of their frequencies, counting none as over 100%, and we trust this perturbation theory only up to 8%. Without four-phonon scattering, whose calculated rates are unsure once they are so high, the mean width would be 12.1%. The fitted force constants give no imaginary phonon.", "The solution itself came to 0.58 W/(m K), as a mean over directions. That and the figures below may be far off, and count as no values. In our tests, crystals that were too anharmonic mostly came out at 0.4 to 0.9 times their measured conductivities, but CuI at 4 times. The force constants were fitted to the forces in 74 randomly displaced supercells, without the long-range forces of Born charges, which need a gap.", "By direction, the solution came to 0.59 W/(m K) in the plane of a and b, and 0.56 along c.", "The heat capacity is 2.57 MJ/(m³ K). In displacements as large as classical thermal motion's, the cubic forces are 26% of the harmonic ones. The strongest bonds set that figure, which says little of a loosely held atom. Over all the modes, most of which carry little heat, the phonons' widths are on average 22.8% of their frequencies, and would be 12.1% without four-phonon scattering. Four-phonon collisions make 42% of the scattering of those that carry the heat.", "Half of the heat is carried by phonons below 28 cm⁻¹, and nine tenths below 160, in a spectrum that reaches 574 and whose widest gap runs from 481 to 562. Half is carried by free paths of over 2.5 nm, in modes that hold 0.73% of the heat capacity. Half is carried by phonons that are faster than 1.2 km/s, and half by those that live longer than 1.1 ps. These medians follow whichever modes still carry the heat, so more scattering can raise them.", "By frequency, in steps of 50 cm⁻¹ from zero, the shares of the heat are 71, 12, 7, 2, 3, 1 and 1%, with 4% above 350. By branch, counted from the lowest at each wavevector, the first 6 carry 21, 30, 14, 2, 3 and 1%, and the other 51 together 29%.", "These are the 8 modes with the largest shares of the heat on this mesh of 375 wavevectors, each with its number of equivalent wavevectors, its frequency, speed and lifetime, and their joint share: branch 2 at q = (1/5, 0, 0), ×6, 11 cm⁻¹, 1.4 km/s, 10 ps, 6.0%; branch 1 at q = (1/5, 0, 0), ×6, 9 cm⁻¹, 1.2 km/s, 12 ps, 5.0%; branch 3 at q = (1/5, 0, 0), ×6, 28 cm⁻¹, 3.4 km/s, 1.0 ps, 3.6%; branch 3 at q = (0, 0, 1/5), ×2, 27 cm⁻¹, 3.8 km/s, 2.1 ps, 3.0%; branch 2 at q = (1/5, 0, 1/5), ×6, 16 cm⁻¹, 1.5 km/s, 4.4 ps, 2.6%; branch 2 at q = (0, 1/5, 1/5), ×6, 15 cm⁻¹, 1.5 km/s, 4.2 ps, 2.6%; branch 3 at q = (1/5, 0, 1/5), ×6, 36 cm⁻¹, 3.0 km/s, 1.1 ps, 2.6%; branch 3 at q = (0, 1/5, 1/5), ×6, 37 cm⁻¹, 3.2 km/s, 0.95 ps, 2.5%. The modes nearest Γ also stand for the longer waves that the mesh misses, so their shares, and those of the lowest frequencies, depend on the mesh. The four-phonon rates are sampled at random, so the lifetime and share of a mode that is scattered mostly that way can be far off.", "It would be 25% higher without four-phonon scattering, the same with one isotope of each element, and the same by relaxation times, which treat every collision as resisting the flow. Tunnelling between modes gives 76% of it, or 0.44 W/(m K), which is left out of the shares of the heat above. Our own correction for the longest sound waves, which phono3py's mesh samples poorly, gives 4% of the conductivity. In grains of 100 nm, whose walls scatter every phonon, it is 0.58 W/(m K), or 100% as much. That includes 0.44 W/(m K) of tunnelling, which was calculated again with the walls' scattering added to the modes' widths. Of the heat in those grains, tunnelling aside, half is carried below 28 cm⁻¹ and nine tenths below 194, and the lowest three branches carry 64%. With tunnelling, the conductivity within such a grain is 0.59 W/(m K) along a, 0.59 along b and 0.55 along c. Tunnelling isn't calculated again for the mean values without four-phonon scattering and with one isotope of each element, but is held at 0.44 W/(m K).", "By the fitted force constants, the lowest optical mode at Γ is 44 cm⁻¹, moving the atoms mostly perpendicular to c, with 52% of its kinetic energy on F (39% on F2 and 13% on F1) and 48% on Ag; and the lowest mode of the waves that double the cell, at q = (0, 1/2, 1), is 26 cm⁻¹, moving the atoms mostly perpendicular to c, with 63% of its kinetic energy on Ag and 37% on F (20% on F2 and 17% on F1). Under 40 cm⁻¹ the fit can be off by tens of cm⁻¹, and can hide a weak instability. A mode can be low because its atoms are heavy, so these shares needn't show which atom is held most loosely.", "At 300 K its phonons are strongly damped. Heat then also shifts their frequencies, which is left out, and can change the value by a third or more.", "A separate calculation of its harmonic spectrum, by frozen waves, found no imaginary mode at its own wavevectors.", "The remaining notes are on the crystal's structure and ground state.", "The ground state's Fermi level lies about 0.3 eV below a gap of about 0.9 eV, with 2 holes between them for every 19 atoms.", "The crystal comes out as a metal with its U, which suits insulators: a U favours moments, and an order of charges or orbitals that would open a gap can be missed."]}, "run_times": {"this_property": ["Drawing of randomly displaced supercells: 3 s on 4 vCPUs (AMD EPYC).", "r²SCAN+U single point, 78 runs (spin-polarised): from 32 s (57 atoms, 18 k-points) to 10 min (95 atoms, 18 k-points) on 16 vCPUs, summing to 3.8 h.", "phono3py and FourPhonon, phonon Boltzmann transport with three-phonon scattering and randomly sampled four-phonon processes, after a fit of force constants to given forces (19 atoms, 375 three-phonon q-points): 3.4 min on 16 vCPUs (AMD EPYC).", "Together these used 61 vCPU-hours."]}}